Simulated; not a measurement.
{"formula": "C14H18N12NiO8", "space_group": "P-1", "property": "band gap", "method": {"name": "HSE06, without phonons or spin–orbit coupling", "program": "dft", "known_error": "In our tests on 44 magnetic insulators of 3d metals, HSE06 missed the measured gap, mostly an edge of absorption, by 0.7 eV on average, and was usually too wide."}, "notes": ["The least direct gap is taken within one spin.", "HSE06's band edges were sought on its k-mesh, at points where the ground state's bands lie at or near their edges, and where its own levels pointed to a narrower gap. So a place that symmetry doesn't fix is usually taken from those bands, and is only rough.", "Excitations within a partly filled d shell can absorb light far below this gap.", "Coordinates of k are in the reciprocal axes of the conventional cell.", "The remaining notes are on the crystal's structure and ground state.", "r²SCAN+rVV10 can choose the wrong magnetic order, or give one to a crystal that really has none."], "caution": "The crystal's structure or ground state is in some doubt; see the notes after the results.", "values": {"band_gap_eV": 3.67, "gap_type": "indirect", "valence_top_at": "zone-boundary point k = (0.5, 0.5, 0.5)", "conduction_bottom_at": "zone-boundary point k = (0, 0.5, 0.5)", "least_direct_gap_eV": 3.72, "least_direct_gap_at": "near k = (0, 0.33, 0.33)"}, "structure": {"cell": {"a": 7.37, "b": 8.361, "c": 8.564, "alpha": 73.66, "beta": 84.05, "gamma": 88.18}, "sites": [["Ni", "1a", 0, 0, 0], ["C", "2i", 0.014, 0.8676, 0.3616], ["C", "2i", 0.0636, 0.7627, 0.5078], ["C", "2i", 0.1676, 0.7005, 0.2231], ["C", "2i", 0.2123, 0.5942, 0.3716], ["C", "2i", 0.307, 0.438, 0.3763], ["C", "2i", 0.3274, 0.8611, 0.84], ["C", "2i", 0.4707, 0.1146, 0.2214], ["O", "2i", 0.0898, 0.1943, 0.0722], ["O", "2i", 0.2483, 0.7333, 0.8326], ["O", "2i", 0.2596, 0.9764, 0.8959], ["O", "2i", 0.317, 0.3864, 0.8456], ["N", "2i", 0.0678, 0.837, 0.2189], ["N", "2i", 0.1624, 0.6258, 0.5142], ["N", "2i", 0.332, 0.3756, 0.2488], ["N", "2i", 0.3666, 0.3331, 0.5123], ["N", "2i", 0.4068, 0.2301, 0.3132], ["N", "2i", 0.4308, 0.2019, 0.4702], ["H", "2i", -0.0229, 0.2512, 0.1001], ["H", "2i", 0.0728, 0.0248, 0.6425], ["H", "2i", 0.0192, 0.7869, 0.6238], ["H", "2i", 0.1685, 0.2742, -0.0155], ["H", "2i", 0.2108, 0.6729, 0.1088], ["H", "2i", 0.3217, 0.3711, 0.7367], ["H", "2i", 0.3031, 0.5058, 0.8304], ["H", "2i", 0.3905, 0.1344, 0.1178], ["H", "2i", 0.4503, -0.0112, 0.3017]], "relaxed_in": "r²SCAN+rVV10", "starting_structure": "a measured one from the Crystallography Open Database"}, "ground_state": {"method": "r²SCAN+rVV10", "program": "dft", "energy_above_hull_meV_per_atom": 232, "band_gap_eV": 2.12, "magnetic_order": "ferromagnetic", "kind_of_order_is_decided_in_this_method": false}, "notes_on_the_results": {"notes": ["Both edges belong to the majority spin.", "The remaining notes are on the crystal's structure and ground state.", "Its volume ends 8% smaller and its cell's c ends 6% shorter than in the measured structure from which it began. The calculation leaves out thermal and zero-point expansion.", "The magnetic order is undecided, since the lowest states are too close to rank with confidence. The spins lie 7.4 Å or more apart and hardly couple, so they would be paramagnetic at all but the lowest temperatures."]}, "run_times": {"this_property": ["HSE06 single point with band energies (53 atoms, 18 k-points, bands at 7 k-points, spin-polarised): 60 s on 32 vCPUs (AMD EPYC)."]}}